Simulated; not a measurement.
{"formula": "CuPN2", "space_group": "I-42d", "property": "point defect", "of": {"defect": "S on N's site"}, "method": {"name": "HSE06 supercell at one k-point, with the atoms held where r²SCAN left them after a search in PBEsol, and corrected for its size", "program": "VASP 6.6.1, with our DFT code for the band gap and the permittivities, and pydefect 0.10.1 for the correction", "known_error": "Twenty donors' levels were 0.13 eV from measured ones on average, but the eight deeper than 0.1 eV were 0.3 off and the worst 1.2."}, "notes": ["Charges from +1 to −1 were calculated, in a supercell of 96 atoms whose images lie 9.9 Å apart. There, at one mean-value k-point, away from Γ, VASP relaxed nine defect structures with PBEsol, and then, with r²SCAN, the best at each charge that the defect held. A relaxation stops, often at its first step in the second functional, once it is predicted to gain under 4 meV more in the first or 8 meV in the second, and that gain is counted. One that runs out of steps may have up to 50 meV left. The size correction (after Kumagai and Oba) uses a static permittivity of 10.3 to 10.4 by axis.", "Only the nearest neighbours are listed, so longer bonds may be left out.", "The remaining notes are on the crystal's structure and ground state.", "The gap in r²SCAN is typically 20 to 30% too narrow, by our tests."], "caution": "Some of these results are doubtful; see the notes after them.", "values": {"host_band_gap_eV": 3.29, "stable_charges": [1, -1], "transition_levels": [{"charges": "+1/-1", "above_valence_band_eV": 2.38, "below_conduction_band_eV": 0.9}]}, "structure": {"cell": {"a": 4.461, "c": 7.692}, "sites": [["Cu", "4a", 0, 0, 0], ["P", "4b", 0, 0, 0.5], ["N", "8d", 0.3341, 0.25, 0.125]], "relaxed_in": "r²SCAN", "starting_structure": "a calculated one from the Materials Project"}, "ground_state": {"method": "r²SCAN", "program": "our DFT code", "energy_above_hull_meV_per_atom": 16, "magnetic_order": "none"}, "notes_on_the_results": {"notes": ["VASP then ran HSE06 on four of the defect's structures and on the perfect cell, with the atoms held. Those are the states that were stable in r²SCAN or might become so, and the hybrid hasn't tested any other charge. The valence-band top is the perfect cell's highest level, moved by r²SCAN's step from its k-point to the true top, and the gap of 3.3 eV is HSE06's by our DFT code.", "As the Fermi level rises through the gap, the defect's charge goes from +1 to −1. (+1/−1) lies 2.38 eV above the valence-band top and 0.90 eV below the conduction-band bottom. It takes more than one electron at once (negative U), and there the charge 0 lies 0.33 eV higher.", "Counting from the valence-band top, the study from r²SCAN's energies, in the same gap, has (+1/−1) at 2.48 eV.", "At a charge of +1, it has 2 P at 2.07 Å and 2 Cu at 2.15 Å, where N had 2 P at 1.65 Å and 2 Cu at 2.09 Å, and lies 0.3 Å off the site. At a charge of −1, it has 1 P at 1.95 Å and 2 Cu at 2.15 to 2.18 Å, where N had 2 P at 1.65 Å and 2 Cu at 2.09 Å (of which 1 P is now 2.77 Å away), and one P atom has moved 1.1 Å away from the defect's site.", "At a charge of 0, HSE06 leaves a force of 0.8 eV/Å, net of any in the perfect cell, on an atom of a localised state that misses being stable by 0.33 eV, so that state might gain up to some tenths of an eV by relaxing.", "HSE06 often makes so wide a gap too narrow, by a few tenths of an eV or, in the widest, by over 2 eV, so levels may lie further from one edge or both than is given, and one just inside the true gap may be missed."]}, "run_times": {"this_property": ["Our DFT code, r²SCAN single point (8 atoms, 5×5×5 k-mesh): 5 s on 4 vCPUs (AMD EPYC).", "Our DFT code, HSE06 single point with band energies (8 atoms, 5×5×5 k-mesh, bands at 2 k-points): 12 s on 16 vCPUs (AMD EPYC).", "Our DFT code, r²SCAN single point with band energies (8 atoms, 245 k-points, bands at 4 k-points): 7 s on 4 vCPUs (AMD EPYC).", "Our DFT code, r²SCAN DFPT Γ-point phonons, permittivity and Born charges with their ground state (8 atoms, 200 k-points, further k-points of its own for the field's response): 14 s on 16 vCPUs (AMD EPYC).", "pydefect, finite-size charge corrections, 13 runs: 2 to 5 s each on 4 vCPUs (AMD EPYC), summing to 41 s.", "Its runs, timed or not, include those on the perfect crystal, and the semilocal search for the defect's structures."]}}